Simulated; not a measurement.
{"formula": "Nb5W", "space_group": "Cmmm", "property": "electric field gradients and quadrupole couplings", "method": {"name": "r²SCAN", "program": "dft", "known_error": "In our tests on 74 crystals, 83 quadrupole couplings of various elements lay typically 10% from the measured ones, and within 25% four times in five, though small ones can be far off."}, "notes": ["The gradients are for atoms at rest. Vzz is the tensor's principal value of largest size. A coupling is the size of eQVzz/h, for the isotope's tabulated quadrupole moment Q (Stone, IAEA, INDC(NDS)-0833, 2021). A site's number counts its element's sites in the structure's order.", "Spin–orbit coupling is left out, which can move the gradients at and beside W. In our tests it moved some heavy elements' by next to nothing, and Bi's in Bi₂Se₃ by over half.", "We haven't compared a gradient at W with measurement, so the known error doesn't cover it."], "caution": "Some of these results are doubtful; see the notes after them.", "structure": {"cell": {"a": 4.621, "b": 13.951, "c": 3.269}, "sites": [["Nb", "2a", 0, 0, 0], ["Nb", "4i", 0, 0.3374, 0], ["Nb", "4j", 0, 0.1664, 0.5], ["W", "2c", 0.5, 0, 0.5]], "relaxed_in": "r²SCAN", "starting_structure": "a calculated one from the Alexandria database"}, "values": {"sites": {"Nb1": {"Vzz_1e21_V_per_m2": -4.74, "asymmetry": 0.75, "Vzz_axis": "along a", "isotope": "93Nb", "quadrupole_coupling_size_MHz": 36.6, "highest_NQR_line_MHz": 5.82}, "Nb2": {"Vzz_1e21_V_per_m2": 2.9, "asymmetry": 0.64, "Vzz_axis": "along a", "isotope": "93Nb", "quadrupole_coupling_size_MHz": 22.4, "highest_NQR_line_MHz": 3.61}, "Nb3": {"Vzz_1e21_V_per_m2": 1.02, "asymmetry": 0.88, "Vzz_axis": "along c", "isotope": "93Nb", "quadrupole_coupling_size_MHz": 7.88, "highest_NQR_line_MHz": 1.23}, "W": {"Vzz_1e21_V_per_m2": -2.29, "asymmetry": 0.75}}}, "ground_state": {"method": "r²SCAN", "program": "dft", "energy_above_hull_meV_per_atom": 13, "magnetic_order": "none"}, "notes_on_the_results": {"notes": ["At Nb3, a coarser mesh of k-points changes the gradient by 6%.", "By Löwdin's projections, Nb1's d orbitals hold 4.33 electrons, and dxy + dx²−y² − (dxz + dyz)/2 − dz² is +0.01, with z along the axis of Vzz; Nb2's d orbitals hold 4.36 electrons, and dxy + dx²−y² − (dxz + dyz)/2 − dz² is −0.02, with z along the axis of Vzz; Nb3's d orbitals hold 4.35 electrons, and dxy + dx²−y² − (dxz + dyz)/2 − dz² is −0.01, with z along the axis of Vzz. These counts move charge from anions to cations, so they compare only between sites with like neighbours, and to about 0.03 electron. A positive imbalance makes Vzz more positive, but uneven p orbitals, which aren't counted, often outweigh it.", "At W, a coarser mesh of k-points may change the gradient by up to a quarter, or by 0.04 × 10²¹ V/m² where it is small.", "Where the asymmetry is near 1, Vzz's sign and axis say little."]}, "run_times": {"this_property": ["r²SCAN single point with electric field gradients (6 atoms, 3,900 k-points): 13 s on 16 vCPUs (AMD EPYC).", "r²SCAN single point with electric field gradients (6 atoms, 1,800 k-points): 23 s on 4 vCPUs (AMD EPYC).", "r²SCAN single point (6 atoms, 864 k-points): 19 s on 4 vCPUs (AMD EPYC).", "Together these used 6.3 vCPU-minutes."]}}